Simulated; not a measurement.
{"formula": "KIrF6", "space_group": "R-3", "property": "phonon spectrum", "method": {"name": "harmonic phonons by finite displacements in r²SCAN", "program": "Our DFT code for the forces and phonopy 4.13 for the dynamical matrices, with our own scripts for the force constants, their interpolation and the sums", "known_error": "In our tests of r²SCAN, 11 of 136 crystals with a measured structure had an imaginary mode, and in 7 crystals whose lowest mode was at 20i to 73i cm⁻¹, VASP's lay within 9 cm⁻¹ of it. Those tests had phonopy's usual interpolation, and not this one, which hasn't been tested against measurement. It's least sure for the softest sound waves, which it can make too stiff or too soft, above all in layers, chains or molecules."}, "notes": ["The force constants are from frozen waves at 12 distinct wavevectors, on a superlattice that is at least 12 Å across.", "Its magnetic state has less symmetry than its space group, as has any distortion that comes with it, which can split modes, and where it makes two kinds of one named point, the softer is listed.", "The LO–TO splitting is from Born charges and ε∞ found by perturbation theory in our DFT code with PBEsol+U, on the crystal as relaxed in PBEsol+U, with a U of 2.5 eV on Ir, so the longitudinal modes and the highest frequency are less sure than the rest.", "The optical frequencies at Γ are without the shift of the longitudinal modes.", "The zone's boundary is listed only where a wave doubles the cell.", "A negative frequency is an imaginary one.", "Wavevectors q are in the reciprocal axes of the conventional cell. After ≡ comes the shortest equivalent one.", "The values leave out spin–orbit coupling.", "The remaining notes are on the crystal's structure and ground state.", "The magnetic orders were compared without spin–orbit coupling, which is strong on Ir, and can change which is lowest.", "r²SCAN can choose the wrong magnetic order, or give one to a crystal that really has none."], "caution": "Some of these results are doubtful; see the notes after them.", "values": {"has_imaginary_modes": true, "most_imaginary_frequency_cm-1": -25, "most_imaginary_at": "q = (0, 0, 3/2) ≡ (0, 1, 1/2)", "highest_frequency_cm-1": 683, "optical_frequencies_at_gamma_cm-1": [76, 85, 90, 96, 99, 108, 175, 208, 227, 230, 243, 251, 255, 269, 291, 353, 606, 606, 621, 635, 664], "highest_longitudinal_frequency_at_gamma_cm-1": 681, "frequencies_at_zone_boundary_cm-1": {"q = (0, 0, 3/2) ≡ (0, 1, 1/2)": [-25, 53, 63, 67, 72, 79, 103, 110, 118, 174, 194, 205, 227, 234, 243, 270, 280, 300, 473, 612, 613, 633, 643, 650], "q = (1/2, 0, 1/2)": [23, 38, 47, 65, 68, 77, 96, 102, 124, 176, 199, 222, 228, 237, 255, 261, 279, 294, 395, 602, 614, 621, 660, 683], "q = (0, 1/2, 1)": [40, 42, 50, 63, 87, 89, 102, 106, 112, 165, 197, 202, 228, 237, 249, 260, 281, 297, 444, 604, 611, 646, 649, 655]}, "dispersion_cm-1": {"(ζ, 0, 0)": {"ζ = 0": [0, 0, 0, 76, 85, 91, 99, 108, 125, 175, 208, 228, 230, 243, 251, 255, 276, 291, 353, 606, 614, 635, 660, 664], "ζ = 3/8*": [23, 27, 51, 62, 82, 89, 99, 106, 117, 174, 206, 221, 231, 237, 249, 259, 277, 291, 394, 601, 621, 634, 652, 664], "ζ = 3/4*": [20, 44, 56, 62, 73, 95, 97, 105, 112, 171, 202, 210, 228, 238, 245, 264, 279, 295, 428, 601, 627, 638, 649, 657], "ζ = 1*": [-8, 45, 50, 69, 79, 90, 99, 105, 110, 176, 197, 204, 229, 236, 244, 268, 278, 295, 415, 604, 626, 644, 652, 655], "ζ = 9/8*": [17, 44, 51, 70, 76, 92, 99, 105, 110, 180, 194, 201, 229, 237, 246, 270, 278, 295, 405, 605, 621, 644, 654, 659], "ζ = 3/2": [40, 42, 49, 58, 84, 91, 100, 103, 110, 187, 193, 197, 225, 238, 253, 268, 280, 293, 384, 605, 613, 637, 660, 668]}, "(ζ, ζ, 0)": {"ζ = 0": [0, 0, 0, 76, 85, 90, 99, 107, 126, 175, 208, 230, 230, 243, 252, 255, 274, 291, 353, 606, 615, 627, 664, 667], "ζ = 1/6*": [18, 22, 40, 77, 80, 86, 97, 108, 119, 177, 206, 226, 232, 241, 251, 256, 274, 291, 376, 603, 620, 627, 656, 668], "ζ = 1/4*": [27, 33, 54, 73, 76, 89, 94, 108, 114, 177, 205, 222, 232, 240, 249, 258, 275, 291, 396, 603, 621, 630, 652, 667], "ζ = 1/3*": [35, 41, 59, 69, 77, 90, 93, 107, 113, 176, 205, 219, 230, 240, 248, 259, 277, 292, 415, 604, 620, 633, 650, 664], "ζ = 1/2": [42, 49, 59, 61, 77, 85, 103, 105, 112, 173, 206, 214, 226, 241, 249, 259, 279, 293, 434, 606, 618, 636, 649, 659]}, "(0, 0, ζ)": {"ζ = 0": [0, 0, 0, 76, 85, 90, 96, 99, 143, 175, 208, 229, 230, 243, 251, 255, 269, 297, 353, 606, 611, 633, 664, 670], "ζ = 3/8*": [17, 20, 42, 75, 81, 89, 91, 102, 128, 178, 206, 222, 230, 242, 251, 256, 271, 296, 355, 601, 621, 639, 658, 670], "ζ = 3/4": [26, 40, 52, 65, 80, 93, 96, 99, 112, 177, 199, 209, 231, 239, 246, 264, 276, 294, 378, 602, 628, 647, 653, 663], "ζ = 9/8*": [-17, 46, 54, 70, 78, 86, 100, 110, 110, 175, 198, 202, 228, 235, 244, 269, 279, 297, 437, 605, 623, 641, 651, 651], "ζ = 3/2": [-25, 53, 63, 67, 72, 79, 103, 110, 118, 174, 194, 205, 227, 234, 243, 270, 280, 300, 473, 612, 613, 633, 643, 650]}}, "density_of_states": {"bin_width_cm-1": 40, "percent_of_modes": [5, 15, 17, 1, 6, 14, 13, 4, 0, 2, 2, 0, 0, 0, 0, 11, 9, 0], "percent_imaginary": 0.1}, "mean_frequency_cm-1": null, "zero_point_energy_meV_per_atom": null, "vibrational_entropy_J_per_K_mol_atoms": null, "isochoric_heat_capacity_J_per_K_mol_atoms": null}, "structure": {"cell": {"a": 7.437, "c": 7.307}, "sites": [["K", "3a", 0, 0, 0], ["Ir", "3b", 0, 0, 0.5], ["F", "18f", 0.0632, 0.2295, 0.6524]], "relaxed_in": "r²SCAN", "starting_structure": "a calculated one from the Materials Cloud three-dimensional crystals database, as copied in the data set Massive Atomic Diversity"}, "ground_state": {"method": "r²SCAN", "program": "our DFT code", "energy_above_hull_meV_per_atom": 0, "magnetic_order": "antiferromagnetic"}, "notes_on_the_results": {"notes": ["For the interpolation, each force constant, apart from the dipoles' part, which is summed by Ewald's method, is shared among its pair's periodic images, with weights that fall as the seventh power of their distance, and the shares are then adjusted to meet Born and Huang's conditions of rotational invariance and zero stress. That leaves the modes at the superlattice's own wavevectors as they were calculated.", "There are imaginary modes at 1 of the 12 wavevectors that were calculated. The lowest calculated mode is 25i cm⁻¹ at q = (0, 0, 3/2) ≡ (0, 1, 1/2). It has 55% of its kinetic energy on F and 45% on K. K moves furthest. So the crystal would probably distort at 0 K, unless zero-point motion prevents it. Heat can make such a structure stable, which harmonic phonons can't show.", "The sums over the modes don't count as values, since they need every mode to be real. With every imaginary mode, which is 0.1% of all, taken as a real one of the same size, the sums over the zone give a mean frequency of 266 cm⁻¹, a zero-point energy of 49.5 meV per atom, and at 298 K an entropy of 30.1 and a heat capacity of 20.9 J/(K·mol of atoms). The lowest gap in the spectrum runs from 143 to 165 cm⁻¹.", "The forces are those of its calculated antiferromagnetic order at 0 K.", "The dispersion's lines are in the reciprocal axes of the conventional cell, and run from Γ up to the wave that doubles the primitive cell. A point with * is interpolated, which is least sure for the lowest branches, and can make a real mode imaginary, or an imaginary one real. At ζ = 0 the longitudinal modes have their shift for that direction. The moments make some equivalent directions unlike. Each line is only one of those, and its indices don't say which.", "The remaining notes are on the crystal's structure and ground state.", "In its magnetic order, a distortion strains the crystal by up to 1.6% and shifts atoms by up to 0.04 Å, which is averaged out in the structure that is given.", "Without a U, the gap in r²SCAN of a compound with moments on an open d shell can be several times too narrow.", "By the formula's charges, its Ir has four 5d electrons, and in an octahedron spin–orbit coupling usually leaves such an ion with no moment (J = 0). So the real crystal may well have no moments on Ir, and no order of them. In our tests K₂OsBr₆ and Ba₂YIrO₆ kept their moments even with the coupling, though both are really non-magnetic (Warzanowski et al., doi:10.1103/PhysRevB.108.125120, 2023; and Hammerath et al., arXiv:1707.06027, 2017)."]}, "run_times": {"this_property": ["Our DFT code, r²SCAN single point, 172 runs (spin-polarised): from 22 s (16 atoms, 288 k-points) to 9.8 min (64 atoms, 72 k-points) on 16 vCPUs, summing to 7.2 h.", "Our DFT code, PBEsol+U single point, 4 runs (16 atoms, spin-polarised): from 10 s (24 k-points, light settings) to 16 s (48 k-points) on 4 vCPUs (AMD EPYC), summing to 52 s.", "Our DFT code, PBEsol+U single point, 2 runs (16 atoms, spin-polarised): 15 s (160 k-points) and 16 s (192 k-points) on 16 vCPUs (AMD EPYC).", "Our DFT code, PBEsol+U search for the lowest filling of the orbitals, 2 runs (16 atoms, 12 k-points, spin-polarised, light settings): 9 to 42 s each on 4 vCPUs (AMD EPYC).", "Our DFT code, PBEsol+U relaxation (16 atoms, 80 k-points, spin-polarised, 9 steps): 22 s on 16 vCPUs (AMD EPYC).", "Our DFT code, PBEsol+U single point with band energies, 2 runs (16 atoms, 160 k-points, spin-polarised): 20 s (bands at 82 k-points) and 26 s (bands at 281 k-points) on 16 vCPUs (AMD EPYC).", "Our DFT code, PBEsol+U DFPT permittivity and Born charges with their ground state (16 atoms, 160 k-points, further k-points of its own for the field's response, spin-polarised): 2.2 min on 16 vCPUs (AMD EPYC).", "phonopy, phonon spectrum and thermal properties from given force constants (8 atoms): 4 s on 4 vCPUs (AMD EPYC).", "phonopy, phonon spectrum and thermal properties from given force constants (8 atoms): 23 s on 1 vCPU (Intel Xeon).", "phonopy, phonon density of states from given force constants (8 atoms): 9 s on 1 vCPU (Intel Xeon).", "phonopy, phonon dispersion from given force constants (8 atoms): 1 s on 1 vCPU (Intel Xeon).", "Together these used 117 vCPU-hours."]}}